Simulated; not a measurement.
{"formula": "FeRu", "space_group": "P4/mmm", "property": "magnetic ground state among collinear orders", "method": {"name": "r²SCAN", "program": "dft", "known_error": "On metals of V to Ni other than oxides and halides in our tests, it told rightly whether a magnet has a net moment or is an antiferromagnet in 82 of 96, made strong magnets' net moments 14% too large on average, and gave moments to 13 of 22 that have no magnetic order. Its competing phases and elements may have used any of our builds. Put on one zero, their energies agreed within 0.13 meV per atom in nine of ten, but about one magnetic run in fifty ended in another state."}, "notes": ["The moments are spins alone, and a site's is that within a sphere whose radius is about 0.4 of its atom's shortest bond.", "r²SCAN puts the magnetic metals Cr, Fe and Co too low in energy beside many of their compounds, so one that has been made can seem unstable, most of all where that element is among its competing phases.", "Plain r²SCAN's moments in the antiferromagnetic metals that we tested were about right where the measured ones are large, but 1 to 2 μB too high where those are about 2 μB or less. Plain r²SCAN also gives moments, small or large, to many metals that have no magnetic order."], "caution": "Some of these results are doubtful; see the notes after them.", "values": {"magnetic_order": "antiferromagnetic", "kind_of_order_is_decided_in_this_method": true, "net_moment_μB_per_formula_unit": 0.0, "site_moments_μB": {"Fe": [3.18, -3.18], "Ru": [0.79, -0.79, 0.0]}, "list_of_orders": [{"order": "the ground state's order (spins opposed in 1/6 of the Fe–Fe pairs at 2.97 Å and 1/3 at 4.20 Å)", "energy_meV_per_magnetic_atom": -53}, {"order": "spins opposed in 1/3 of the Fe–Fe pairs at 2.97 Å and half at 4.20 Å", "energy_meV_per_magnetic_atom": -26}, {"order": "parallel spins", "energy_meV_per_magnetic_atom": 0}, {"order": "spins opposed in 2/3 of the Fe–Fe pairs at 2.97 Å and half at 4.20 Å", "energy_meV_per_magnetic_atom": 1.7}, {"order": "spins opposed in all of the Fe–Fe pairs at 2.97 Å and none at 4.20 Å", "energy_meV_per_magnetic_atom": 24}]}, "structure": {"cell": {"a": 2.99, "c": 2.918}, "sites": [["Fe", "1a", 0, 0, 0], ["Ru", "1d", 0.5, 0.5, 0.5]], "relaxed_in": "r²SCAN", "starting_structure": "a calculated one from the Open Quantum Materials Database"}, "ground_state": {"method": "r²SCAN", "program": "dft", "energy_above_hull_meV_per_atom": 48}, "notes_on_the_results": {"notes": ["By their coarse meshes of k-points, the list's energies can be several meV off.", "The crystal's relaxation moved far from the starting structure.", "The crystal's structure is within 0.1 Å of space group Pm-3m.", "The crystal's relaxation began in space group Pmma with 4 atoms in the primitive cell, and ended within 0.03 Å of the higher symmetry of space group P4/mmm.", "Spins are opposed in half of the Fe–Fe pairs at 2.92 Å and in none at 2.99 Å. The spins form (001) layers 2.9 Å apart, two up and two down.", "This is the lowest state found from 17 collinear starts. The list's distances and energies, per Fe, are from rougher runs with fewer k-points, on the structure relaxed from parallel spins. With the two compared states relaxed and with the full k-points, this state lies 59 meV per Fe below parallel spins. The list leaves out further states, from +4.4 up.", "By our own fit to the orders' energies, the couplings compete. So a non-collinear order, which this search leaves out, is likely to be lower.", "The ground state leaves out spin–orbit coupling, which is strong on Ru, and can change or remove the moments, and with them the order and any gap."]}}